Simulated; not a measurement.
{"formula": "Ba6SbPo2I3", "space_group": "C2/m", "property": "Mössbauer parameters", "of": {"nucleus": "121Sb"}, "method": {"name": "r²SCAN+rVV10", "program": "dft", "known_error": "In our tests its isomer shifts missed 16 measured ones by 0.5 mm/s on average, and its quadrupole couplings missed 83 measured ones of various elements, three of them Sb's, by 10% in the median."}, "notes": ["The parameters are for atoms at rest. Velocities are for the γ ray of 37.13 keV. The coupling is eQVzz, for the ground level's tabulated quadrupole moment Q of −543 mb (Stone, IAEA, INDC(NDS)-0833, 2021).", "The isomer shift is against InSb, from the density at the nucleus by a straight line that is fitted to the measured shifts of 16 sites. In our tests that line put InSb itself at +0.47 mm/s, and not at zero. How well it ranks similar crystals hasn't been tested.", "Spin–orbit coupling is left out, which can move the gradients at and beside Sb, Po and I. In our tests it moved some heavy elements' by next to nothing, and Bi's in Bi₂Se₃ by over half.", "The remaining notes are on the crystal's structure and ground state.", "Nearly all the compounds of Po from which the hull is built are copies of like elements' compounds, so a missing competing phase is likelier than usual."], "values": {"sites": {"Sb": {"isomer_shift_mm_per_s": 1.13, "quadrupole_coupling_mm_per_s": -1.35, "Vzz_1e21_V_per_m2": 3.09, "asymmetry": 0.07, "Vzz_axis": "at 58° to its shortest bond (to Ba)"}}}, "structure": {"cell": {"a": 8.713, "b": 15.079, "c": 8.527, "beta": 109.89}, "sites": [["Ba", "4i", 0.2446, 0, 0.7634], ["Ba", "8j", 0.2398, 0.162, 0.2342], ["Sb", "2a", 0, 0, 0], ["Po", "4g", 0, 0.3339, 0], ["I", "2d", 0, 0.5, 0.5], ["I", "4h", 0, 0.1701, 0.5]], "relaxed_in": "r²SCAN+rVV10", "starting_structure": "a guess, made by putting other elements into another crystal's structure, with its cell estimated from like compounds, by learned potentials and a fit to DFT's volumes"}, "ground_state": {"method": "r²SCAN+rVV10", "program": "dft", "energy_above_hull_meV_per_atom": 0, "magnetic_order": "none"}, "notes_on_the_results": {"notes": ["By Löwdin's projections, Sb's valence shell holds 1.51 s and 3.99 p electrons, of which the p orbital along the axis of Vzz holds 1.33 electrons, and the two across it 1.33 each on average. These counts move charge from anions to cations, so they compare only between sites with like neighbours, and to about 0.03 electron. In our tests an imbalance of under 0.2 electron followed the gradient poorly. In a few test crystals an s electron was worth about −19 mm/s of shift, and a p electron +1."]}, "run_times": {"this_property": ["r²SCAN+rVV10 single point with electric field gradients, 2 runs (12 atoms): 32 s (192 k-points) and 63 s (448 k-points) on 16 vCPUs (Intel Xeon).", "r²SCAN+rVV10 single point (12 atoms, 192 k-points): 82 s on 16 vCPUs (Intel Xeon).", "Together these used 47 vCPU-minutes."]}}